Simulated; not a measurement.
{"formula": "Ca4BiAsO", "space_group": "I4mm", "property": "Pockels effect", "method": {"name": "r²SCAN perturbation theory for χ⁽²⁾, the Raman tensors, the Born charges and the vibrations at Γ, in a clamped cell at 0 K and at low optical frequency", "program": "The DFT code, with our own scripts for combining those by Veithen, Gonze and Ghosez's formula", "known_error": "In our tests on three crystals whose gaps in r²SCAN are under 1.5 eV, CdSe's r was 0.9 times the measured one, GaAs's 1.4 times, and CuCl's had the wrong sign."}, "notes": ["r is in Voigt's notation, with x, y and z along a, b and c. Symmetry gives the entries that aren't listed, and all change sign in the inverted crystal.", "Each largest value is over all polarisations of the light and directions of the field. The field's sense, which isn't given, is the one that makes r positive, and its parts' signs follow that.", "A field E changes the refractive index n by −n³rE/2.", "If spin–orbit coupling, which this response leaves out, makes the real gap narrower than r²SCAN's is without it, the electrons' response is probably larger.", "Where a cation has a lone pair, as Pb, Bi and Sn can, r²SCAN can greatly overstate the polar distortion, as it did in PbTiO₃ and Sn₂P₂S₆.", "The tests that give the known error had no compound of Bi.", "The remaining notes are on the crystal's structure and ground state.", "Without spin–orbit coupling, the gap in r²SCAN of a compound of Pb, Bi or Po can be far wider than the real one, as it is in PbTe and Bi₂Te₃.", "With spin–orbit coupling a gap in r²SCAN is usually too narrow, so it needn't be nearer the real one than the gap without."], "structure": {"cell": {"a": 4.613, "c": 16.346}, "sites": [["Ca", "2a", 0, 0, 0], ["Ca", "2a", 0, 0, 0.348], ["Ca", "4b", 0, 0.5, 0.1556], ["Bi", "2a", 0, 0, 0.8023], ["As", "2a", 0, 0, 0.5283], ["O", "2a", 0, 0, 0.142]], "relaxed_in": "r²SCAN", "starting_structure": "a calculated one from the Open Quantum Materials Database"}, "values": {"largest_r_pm_per_V": 1.58, "largest_n3r_pm_per_V": 34.8, "largest_n3r_over_the_permittivity_along_the_field_pm_per_V": 2.36, "of_the_largest_r": {"light_polarised": "at θ = 90° from z, at any φ", "field": "along c", "electrons_part_pm_per_V": 0.25, "ions_part_pm_per_V": 1.32, "clamped_permittivity_along_the_field": 14.8, "vibrations_that_give_most": [{"frequency_cm-1": 177, "part_pm_per_V": 0.77, "kinetic_energy": "60% on As and 40% on Ca"}, {"frequency_cm-1": 115, "part_pm_per_V": 0.41, "kinetic_energy": "49% on Bi, 30% on Ca and 22% on As"}, {"frequency_cm-1": 337, "part_pm_per_V": 0.28, "kinetic_energy": "75% on O and 25% on Ca"}]}, "r_pm_per_V": {"r13": 1.58, "r33": -0.4, "r51": 0.39}, "electrons_parts_pm_per_V": {"r13": 0.25, "r33": -0.54, "r51": 0.27}, "ions_parts_pm_per_V": {"r13": 1.32, "r33": 0.14, "r51": 0.12}, "refractive_indices_for_light_polarised": {"across c": 2.803, "along c": 2.711}}, "ground_state": {"method": "r²SCAN", "program": "dft", "energy_above_hull_meV_per_atom": 2, "magnetic_order": "none"}, "notes_on_the_results": {"notes": ["The electrons' response keeps r²SCAN's own gap, which is about 1.5 eV on its k-mesh, though a mesh can miss the band edges. The cell is clamped, as above its acoustic resonances, so the part that a piezoelectric strain adds is left out.", "The product n³r is largest for about the same light and field as r.", "The ratio of n³r to the clamped permittivity along the field is largest for about the same light and field as r."]}, "run_times": {"this_property": ["r²SCAN DFPT Raman tensors and χ⁽²⁾ with their ground state (7 atoms, 5×5×5 k-mesh, 11×11×11 k-mesh for the density and further k-points of its own for the field's response): 2.5 min on 16 vCPUs (AMD EPYC).", "r²SCAN DFPT Γ-point phonons, permittivity and Born charges with their ground state (7 atoms, 100 k-points, 600-point k-mesh for the density and further k-points of its own for the field's response): 55 s on 16 vCPUs (AMD EPYC).", "Together these used 55 vCPU-minutes."]}}